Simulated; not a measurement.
{"formula": "Sr2NiRhGe2", "space_group": "Ibam", "property": "one free layer's structure and bands, and the energy to peel it off the crystal", "method": {"name": "r²SCAN+rVV10", "program": "dft", "known_error": "In our tests its exfoliation energies lay within the wide scatter of measurements for three crystals and 35% under the one measurement for a fourth, and of gapless layers only graphene has been compared, whose work function it put 0.3 eV too low."}, "notes": ["The layer's values leave out spin–orbit coupling.", "The layer was relaxed with about 14 Å of vacuum between its images, keeping its symmetry, and wasn't tested for distortions or unstable vibrations. Its cell is converged to about 0.3% by its stress, with any steps made between relaxations in fixed cells.", "The space group and the ground state are the bulk crystal's, as are the sizes of the errors in the later notes, though their warnings about the method hold for the layer too."], "caution": "Some of these results are doubtful; see the notes after them.", "values": {"exfoliation_energy_meV_per_Å2": 54.4, "exfoliation_energy_meV_per_atom": 149, "layer_band_gap_eV": 0.0, "layer_states_at_fermi_level_per_eV_per_atom": 0.73, "layer_work_function_eV": 2.69, "layer_magnetic_order": "none", "layer_thickness_between_outermost_nuclei_Å": 5.22, "layer_strain_when_freed_percent": {"least": -0.2, "greatest": 0.2}, "layer_spacing_in_the_crystal_Å": 8.81, "shortest_contact_between_layers_Å": 4.44}, "structure": {"free_layer": {"layer_group_in_its_standard_setting": "pmaa", "cell": {"a": 5.661, "b": 5.803, "gamma": 90.0}, "columns": ["element", "x", "y", "height_Å"], "atoms": [["Sr", 0.2521, 0.0, -2.611], ["Sr", 0.7479, 0.5, -2.611], ["Sr", 0.2521, 0.5, 2.611], ["Sr", 0.7479, 0.0, 2.611], ["Ni", 0.0, 0.25, 0.0], ["Ni", 0.0, 0.75, 0.0], ["Rh", 0.5, 0.25, 0.0], ["Rh", 0.5, 0.75, 0.0], ["Ge", 0.2379, 0.5, -1.319], ["Ge", 0.7621, 0.0, -1.319], ["Ge", 0.2379, 0.0, 1.319], ["Ge", 0.7621, 0.5, 1.319]], "relaxed_in": "r²SCAN+rVV10"}, "bulk_crystal": {"cell": {"a": 5.652, "b": 17.625, "c": 5.815}, "sites": [["Sr", "8j", 0.2477, 0.3472, 0], ["Ni", "4a", 0, 0, 0.25], ["Rh", "4b", 0.5, 0, 0.25], ["Ge", "8j", 0.2385, 0.0735, 0]], "relaxed_in": "r²SCAN+rVV10", "starting_structure": "a calculated one from the Alexandria database"}}, "ground_state": {"method": "r²SCAN+rVV10", "program": "dft", "energy_above_hull_meV_per_atom": 48, "magnetic_order": "none"}, "notes_on_the_results": {"notes": ["Those differ slightly, which adds to the error of any difference between the runs, and can by itself fail a check.", "The shortest contact between the crystal's layers is Sr–Sr, which may be partly a chemical bond, unlike those in the van der Waals crystals of our tests."]}, "run_times": {"this_property": ["r²SCAN+rVV10 single point, 5 runs (12 atoms, 800 k-points): 40 to 46 s each on 16 vCPUs (AMD EPYC), summing to 3.5 min.", "r²SCAN+rVV10 single point, 4 runs (12 atoms, 100 k-points, cell with vacuum): from 28 s to 3.7 min (spin-polarised) on 16 vCPUs (Intel Xeon), summing to 8.0 min.", "r²SCAN+rVV10 relaxation in a fixed cell, 4 runs (12 atoms, 100 k-points, cell with vacuum): from 48 s (3 steps) to 78 s (5 steps) on 16 vCPUs (AMD EPYC), summing to 4.2 min.", "r²SCAN+rVV10 single point with band energies (12 atoms, 100 k-points, bands at 96 k-points, cell with vacuum): 47 s on 16 vCPUs (AMD EPYC).", "Together these used 4.4 vCPU-hours."]}}